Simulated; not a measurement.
{"film": "amorphous In–Ga oxide (In:Ga = 3:1)", "defect": "one added H", "series": "Added H atoms in amorphous In–Ga oxide (In:Ga = 3:1), from site to site", "method": "Plane-wave PAW DFT in our DFT code, at the one k-point (¼, ¼, ¼) and at the film's own fixed lattice. r²SCAN found the structures, with the middle of a smooth cutoff at 330 eV in the searches and then at 540 eV. HSE06, DD-PBE0 and HISS are single points at those structures, at 510 eV. DD-PBE0 has 1/ε∞ = 0.255 of exact exchange, by the film's calculated ε∞, and HISS is a double range-separated hybrid. An even number of electrons was relaxed without spin, and then tested for a lower magnetic state in r²SCAN, but in the hybrids only at saddles with a narrow gap. \"HSE06, relaxed\" is no single point, but has each structure converged again in HSE06. At each charge DFT relaxed starting structures about the site, and for a full shell that stayed there a learned potential proposed more. The lowest form at the site was taken, which needn't be the lowest in the cell. Where hops were searched, it then settled, step by step, into any lower minimum that it reaches with its electrons kept, either over less than 0.2 eV or, if that minimum is no hop away, by a way no higher than its lowest hop. Values are for the settled form unless they say otherwise. H was searched throughout one sphere, of radius 3.5 Å about an O, so its forms lie at different places. At +1 it's a hydroxyl. At −1 it was searched as H⁻ on metal, and separately as a hydroxyl beside two electrons that metals trap within 4.2 Å of the H, and a level takes the lower of those in each method unless it says otherwise. That second search mostly began by drawing two metals together as the O between them made way. It had no learned potential, hops or settling, so how fast its form arises is unknown, and charge 0 wasn't started from it. A formation energy has the Fermi level at the conduction edge, counts O from ½O₂ and H from ½H₂ at rest, and has Kumagai and Oba's correction for a charge's images. A level (q/q′) is the Fermi level at which those charges tie. Levels are counted from the same method's conduction edge in the perfect cell, with its atoms at rest, so a negative one is in the gap and a positive one in the band. That edge is at Γ, from a 2×2×2 mesh. Electrons that spread over more than a quarter of the atoms are the band's, and give no value. Atoms' shares and charges, lengths and harmonic wavenumbers are r²SCAN's. A free energy adds the ideal gas and three modes for each atom that comes or goes, and no other change in the film's vibrations or edges. To see whether the glass itself had relaxed, each full shell's form was undone, with any missing O put back in the best of up to 25 holes. A form one hop away wasn't, and may include such a gain. It's the end of one of the lowest few hops, and others may end lower. In, Ga and Zn count as bonded to O within 2.65, 2.35 and 2.5 Å, and to H within 2.45, 2.2 and 2.25. A bond to O is broken or made if it passes that by 0.15 Å on both sides. Coordinates are in Å from the O, the vacant site, the H or the middle of two H.", "film's_making": "The film is modelled by 8 cubic, periodic and stoichiometric cells of 180 atoms, with no surface and no hydrogen of their own. A learned potential cooled each from a melt, at 10 K/ps from 1,900 to 700 K, at no pressure. r²SCAN relaxed the cells to zero pressure, though a cube keeps a shear stress of about 1 GPa, and aged them: it put a vacancy (neutral, and +2) or a proton at each O, or a hydride beside each metal atom, relaxed, undid that and relaxed again, and kept any form that was over 0.04 eV lower with no O–O or metal–metal bond. A wider search can still find lower ones. A sputtered or ALD film isn't made so, and its structure may differ.", "known_errors": "At 34 sites r²SCAN's search was repeated with twice the effort and another seed. Of their 60 forms, 49 kept their energy within 0.05 eV. Seven came out lower, by up to 0.4 eV (about 30% of r²SCAN's gap), and four higher, by up to 0.75. Forms in five compositions were relaxed again in cells eight times as large, in r²SCAN at the lower cutoff and with no new search. Some bare vacancies then gave their electrons to the band, and fell by 0.4 to 1.5 eV (30% of r²SCAN's gap or more), so the small cell can hold forms that a film wouldn't. They were all three neutral ones whose filled level lay within 0.3 eV of the conduction edge, three of 13 from there to 0.7, and seven of nine at +1 within 0.6, but none of 13 deeper forms. With electrons kept at the defect, 39 levels moved by 0.05 eV (root mean square; 4% of that gap), and 81 formation energies by 0.06, but 20 others, in which more than five atoms move over 0.5 Å, by 0.18 (15%). At the same structures, 16 r²SCAN levels differed in VASP by 0.04 eV, and 40 formation energies by 0.07 (root mean squares; 3 and 5% of the gap). From each method's conduction edge, 29 levels lay on average 0.57 eV higher in r²SCAN than in the RPA with G₀W₀'s edge, and 0.40 higher in HSE06 (19 and 14% of G₀W₀'s gap). DD-PBE0's and HISS's differed from the RPA's by 2 and 5% of it (root mean squares), though their gaps are 17% wider. Those tests were made before the hydroxyl was searched at −1. With about twice the starts its energy stayed within 0.05 eV at 17 of 24 sites, fell at six, by up to 0.3 eV (about 25% of r²SCAN's gap), and rose at one, by 0.4. A site then also starts from the whole cell's other minima, which lowered about one in eight, by a median of 0.3 eV and up to 1.2. Others may be missed by as much. In cells eight times as large, 20 forms with two electrons trapped beside one H were relaxed again too. Five of the nine whose filled level lay over r²SCAN's conduction edge or within 0.3 eV of it gave them to the band, but none of 11 deeper ones. With their electrons kept, their levels moved by 0.05 eV (root mean square; 3% of r²SCAN's gap). With the hydroxyl, 13 r²SCAN levels differed in VASP by 0.02 eV (2% of the gap), and 11 lay on average 0.57 eV over the RPA's, HSE06's 0.36 over, DD-PBE0's 0.04 under and HISS's 0.06 over (19, 12, 1 and 2% of G₀W₀'s gap). The correction for images puts its whole charge at the H, which by a model of two point charges lowers its level by about 0.02 eV.", "lab_check": "We found no measured thermodynamic level or formation energy of this defect in an amorphous film, so those and their trends with composition are unchecked. r²SCAN and HSE06 make H a shallow donor in crystalline ZnO, In₂O₃ and β-Ga₂O₃, as H or muonium is observed to be, while DD-PBE0 and HISS put its (+1/−1) level 0.3 eV under β-Ga₂O₃'s conduction edge. In dense amorphous InGaZnO₄ each method makes the lowest H⁺ stabler than the lowest H⁻ up to the conduction edge, in all eight cells, and in HSE06 no neutral atom was stable at any of 58 sites, as measured carriers and muons imply. A hydroxyl beside two trapped electrons, which was searched after that check, is stabler than the cell's lowest H⁺ at the edge in one of them in DD-PBE0 and HISS, and in none in r²SCAN or HSE06. With no bar set, H⁻'s filled level there (at the 50 or so sites where it stood out from the valence band) was on average 27% shallower in HSE06 than a measured state that grows with H but may be OH's, and 3 to 6% deeper in HISS and DD-PBE0. Five of hydrogen's harmonic wavenumbers in crystalline ZnO and In₂O₃ were 5.3% from measured ones in r²SCAN (root mean square, with the stretches' anharmonicity taken out), which just misses our bar of 5%. HSE06's gap of amorphous InGaZnO₄ is 21% under measured ones, and DD-PBE0's and HISS's are 8 to 9% over.", "cell": {"atoms": "In54 Ga18 O108", "side_Å": 13.26, "film's_density_g/cm³": 6.51}, "site": "cell 7, site 156, an O that was chosen at random, apart from its cell's others", "cell's_gap_eV": {"r²SCAN": 1.27, "HSE06": 2.28, "DD-PBE0": 3.02, "HISS": 3.25, "HSE06, relaxed": 2.34}, "calculated_static_permittivity_in_the_correction": 15.0, "charges": [{"charge": "+1", "starting_structures": "55, of which 20 went to another place or bonding", "hydrogen_is": "a hydroxyl", "hydrogen": [{"nearest_O_Å": 1.004, "next_O_Å": 1.6, "between_those_O_Å": 2.6, "nearest_O's_metals": "In at 2.24 Å (6 O), In at 2.28 Å (5 O), In at 2.33 Å (6 O)", "Bader_charge_e": 0.62}], "from_the_chosen_site_Å": 1.79, "film's_change": {"furthest_move": "O by 0.59 Å", "move_over_0.5_Å": "1 O", "bonds_broken": "2 In–O", "bonds_made": "1 In–O"}, "atoms_within_3.5_Å_xyz": "H 0.00 0.00 0.00; O -0.44 0.53 0.73; O 0.75 -0.96 -1.04; In 2.15 0.76 -1.20; In -0.41 -1.25 2.23; In -2.10 1.49 -0.50; O 0.35 1.93 -1.76; In 0.67 2.44 1.12; O 2.40 1.27 0.92; O 1.53 -1.85 1.58; O -3.18 -0.03 0.40; In -1.47 -2.78 -0.74; O -1.99 0.87 -2.43; In 2.21 -2.40 -0.29; O -1.68 -2.58 1.26; In 0.50 -1.29 -3.07", "H's_wavenumbers_cm⁻¹": [2922, 1162, 1085], "formation_energy_eV": {"r²SCAN": -1.36, "HSE06": -1.27, "DD-PBE0": -0.96, "HISS": -0.98, "HSE06, relaxed": -1.24}, "of_which_the_images'_correction_in_r²SCAN_eV": 0.07}, {"charge": "0", "searched_without": "any start from the hydroxyl beside trapped electrons, which with one electron may be a form too, and the lowest", "starting_structures": "3, of which 3 gave electrons to the conduction band", "no_form": "r²SCAN found none here, and the hybrids weren't tried."}, {"charge": "−1", "searched_as": "H⁻ on metal", "starting_structures": "45, of which 7 went to another place or bonding and 20 gave electrons to the conduction band", "hydrogen_is": "H on metal", "hydrogen": [{"nearest_O_Å": 2.375, "its_metals": "In at 1.95 Å (4 O), In at 2.07 Å (5 O), In at 2.08 Å (4 O), In at 2.43 Å (6 O)", "Bader_charge_e": -0.5}], "from_the_chosen_site_Å": 4.06, "film's_change": {"furthest_move": "O by 0.33 Å", "bonds_broken": "1 In–O"}, "atoms_within_3.5_Å_xyz": "H 0.00 0.00 0.00; In -0.20 1.64 -1.04; In -1.33 -1.47 -0.62; In 1.88 -0.88 0.14; O -0.35 2.15 0.95; O -1.01 0.02 -2.17; In -0.65 0.48 2.30; O 1.46 -0.03 1.95; O 0.53 -2.37 -0.27; O -1.62 -1.20 1.49; O 2.25 0.55 -1.28", "H's_wavenumbers_cm⁻¹": [1326, 1137, 871], "highest_filled_Kohn–Sham_level_with_over_8%_on_H,_where_near_or_over_the_valence_edge_eV": {"r²SCAN": -0.75, "HSE06": -1.52, "DD-PBE0": -2.25, "HISS": -2.29, "HSE06, relaxed": -1.59}, "formation_energy_eV": {"r²SCAN": 1.93, "HSE06": 1.77, "DD-PBE0": 1.45, "HISS": 1.39, "HSE06, relaxed": 1.72}, "of_which_the_images'_correction_in_r²SCAN_eV": 0.09, "to_add_for_a_free_energy_eV": {"for its H, against 0.05 bar of H₂": {"100 °C": 0.32, "250 °C": 0.45}}}, {"charge": "−1", "searched_as": "a hydroxyl beside two trapped electrons", "starting_structures": "94, of which 55 gave electrons to the conduction band, 10 went to another place or bonding and 4 trapped their charge elsewhere in the film", "hydrogen_is": "a hydroxyl", "hydrogen": [{"nearest_O_Å": 1.013, "next_O_Å": 1.56, "between_those_O_Å": 2.58, "nearest_O's_metals": "In at 2.25 Å (5 O), In at 2.28 Å (6 O), In at 2.36 Å (7 O)", "Bader_charge_e": 0.61}], "trapped_electrons": {"of_the_highest_filled_level": "In with 3 O has 24% (and gains 0.75 e), In with 4 O has 13% (and gains 0.36 e)", "closest_of_those_metals": "In–In at 2.85 Å, against 3.69 in the perfect film"}, "from_the_chosen_site_Å": 1.7, "film's_change": {"furthest_move": "O by 2.49 Å", "move_over_0.5_Å": "6 O and 3 In", "bonds_broken": "8 In–O and 3 Ga–O", "bonds_made": "7 In–O and 1 Ga–O"}, "atoms_within_3.5_Å_xyz": "H 0.00 0.00 0.00; O -0.49 0.51 0.73; O 0.79 -0.81 -1.08; In -0.47 -1.29 2.08; O 0.40 2.17 -1.18; In -1.76 1.59 -0.83; In 2.12 0.92 -1.20; O 1.50 -1.85 1.50; In 0.63 2.56 1.01; O 2.37 1.34 0.94; O -1.47 0.47 -2.66; In 2.17 -2.28 -0.42; In 0.18 -1.02 -3.06; O -3.25 0.28 -0.08; O -1.93 -2.42 1.16", "H's_wavenumbers_cm⁻¹": [2762, 1277, 1089], "trapped_electrons'_Kohn–Sham_level_eV": {"r²SCAN": -0.34, "HSE06": -0.89, "DD-PBE0": -1.58, "HISS": -1.41, "HSE06, relaxed": -0.99}, "formation_energy_eV": {"r²SCAN": 0.65, "HSE06": 0.37, "DD-PBE0": 0.04, "HISS": -0.07, "HSE06, relaxed": 0.31}, "of_which_the_images'_correction_in_r²SCAN_eV": 0.11, "relaxed_at_+1,_in_r²SCAN_at_the_lower_cutoff": {"over_the_form_given_at_+1_eV": 1.42, "film's_furthest_atom_from_its_first_place_Å": 2.44}}], "level_(+1/−1)_from_the_conduction_edge_eV": {"r²SCAN": 1.01, "HSE06": 0.82, "DD-PBE0": 0.5, "HISS": 0.46, "HSE06, relaxed": 0.77}, "that_level_with_each_form_at_−1_eV": {"searched as H⁻ on metal": {"r²SCAN": 1.64, "HSE06": 1.52, "DD-PBE0": 1.2, "HISS": 1.19, "HSE06, relaxed": 1.48}, "searched as a hydroxyl beside two trapped electrons": {"r²SCAN": 1.01, "HSE06": 0.82, "DD-PBE0": 0.5, "HISS": 0.46, "HSE06, relaxed": 0.77}}, "stable_charge_at_the_conduction_edge,_before_any_hop": {"r²SCAN": "+1", "HSE06": "+1", "DD-PBE0": "+1", "HISS": "+1", "HSE06, relaxed": "+1"}, "those_methods_agree_on_it": true, "notes": ["At charge +1, the film doesn't go back once the defect is undone, but in r²SCAN stays 0.07 eV over where it began.", "In the first form at −1, it settled outside the places or the bonding that were searched, and the values are for where it went.", "In the second form at −1, the film doesn't go back once the defect is undone, but in r²SCAN stays 1.65 eV over where it began."], "note_on_the_runs": "A run of rough relaxations has up to four, with the time of all and the steps of the longest.", "run_times": ["rough r²SCAN relaxations of a search, in our DFT code, 28 runs (180 to 181 atoms): 44 to 722 s each on 8 vCPUs (AMD EPYC, Intel Xeon).", "relaxations with a learned potential, and not DFT, 2 runs (181 atoms): 9 s each on one shared H100.", "rough r²SCAN relaxations of a search, in our DFT code, 30 runs (180 to 181 atoms): 171 to 2,301 s each on 4 vCPUs (AMD EPYC, Intel Xeon).", "r²SCAN relaxation and single point, in our DFT code, 5 runs (180 to 181 atoms): 190 to 930 s each on 8 vCPUs (AMD EPYC, Intel Xeon).", "single points in HSE06, DD-PBE0, HISS, with the search for lower states, in our DFT code, 2 runs (181 atoms): 42 to 53 s each on one H100.", "HSE06 relaxation and single point, in our DFT code, 2 runs (181 atoms): 24 to 32 s each on one H100.", "r²SCAN force constants by finite differences, in our DFT code, 3 runs (181 atoms): 283 to 1,198 s each on 8 vCPUs (AMD EPYC, Intel Xeon).", "the molecule H₂ in each method, in our DFT code (2 atoms): 44 s on one H200.", "single points in HSE06, DD-PBE0, HISS, with the search for lower states, in our DFT code (181 atoms): 930 s on 16 vCPUs (AMD EPYC).", "HSE06 relaxation and single point, in our DFT code (181 atoms): 1,476 s on 16 vCPUs (Intel Xeon).", "rough r²SCAN relaxations of a search, in our DFT code (180 atoms): 9 s on one H200.", "r²SCAN relaxation and single point, in our DFT code (180 atoms): 24 s on one H200.", "single points in HSE06, DD-PBE0, HISS, with the search for lower states, in our DFT code (180 atoms): 54 s on one H200.", "HSE06 relaxation and single point, in our DFT code (180 atoms): 24 s on one H200.", "single points in r²SCAN, HSE06, DD-PBE0, HISS, with the search for lower states, in our DFT code (180 atoms): 154 s on one H200.", "single points in HSE06, with the search for lower states, in our DFT code (180 atoms): 47 s on one H200."]}